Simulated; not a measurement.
{"subject": "Segregation of Ti in place of Ni to the Σ5 (310)[001] symmetric tilt boundary of NiSi2 (fluorite)", "series": ["Guests in place of Ni at the Σ5 (310)[001] symmetric tilt boundary of NiSi2 (fluorite), in which the guest changes", "Ti in place of Ni at the grain boundaries of NiSi2 (fluorite), in which the boundary changes"], "method": "Plane-wave PAW r²SCAN, at a cutoff of 480 eV, with no spin–orbit coupling, zero-point energy or entropy. The periodic cell has 168 sites and one guest for every 0.92 nm² of the boundary, 10.1 Å from its images. Its size is fixed, and its second boundary, whose atoms are held, is 12.3 Å away. The learned potential PET-MAD proposed forms at the boundary from 47 starts. r²SCAN relaxed 7 of those forms, mostly the likeliest to be lowest. The perfect crystal, in a cell of 96 sites, was searched likewise. Throughout, the perfect crystal included, the guest replaces one Ni atom. It may prefer another sort of site, which isn't compared here. A guest beside a vacancy wasn't tried, and a large one may lie lower there. Relaxations ran to 0.015 eV/Å, looser than the program's default, on 4 k-points with a Gaussian smearing of 0.25 eV. Each energy is a single point on 28 k-points, at a smearing of 0.15 eV, with a search for lower electronic states, extrapolated to no smearing. In those the program solves a few k-points and interpolates to the rest, which isn't its default, and the search's trials take a coarser mesh. The other cells' meshes are about as dense. The other methods are such single points on r²SCAN's lowest structures, scaled to their own volume of NiSi2: PBEsol (360 eV, lengths × 1.0007) and RPBE (360 eV, lengths × 1.0174). Neighbours are an element's atoms up to 1.25 times as far as its nearest. A segregation energy is a form's energy less that of the guest's lowest form in the perfect crystal, so a negative one means that the boundary binds it. Whether the guest would dissolve or precipitate isn't tested.", "known_errors": "In our tests on 6 cases in conducting compounds, twice the area moved the lowest segregation energy by 0.03 eV on average (3% of the mean size, and at most 0.05 eV), and the change in the work of separation by 0.02 eV on average (2% of the mean size, and at most 0.03 eV). Harder searches on other potentials found a form over 0.05 eV lower, in the bulk or at the boundary, in 1 of 20 random cases, and on the faces in 1 of 20. The wider cells were of NiAl, RuAl and TiN, the searches were in those, ZrN and TaN, and neither had a silicide or an antisite. ", "lab_check": "Too few measurements could be compared to pass or fail our segregation energies in conducting compounds. Against the only one, a loosely measured free energy in NiAl, r²SCAN bound the guest too strongly, by 438% of the measured size.", "clean_boundary": {"method": "r²SCAN", "crystal": "fluorite", "sigma": 5, "disorientation_deg": 36.87, "energy_J_m2": 0.841, "excess_volume_A": 0.36, "roomiest_hole_radius_A": 2.58, "roomiest_hole_radius_in_the_bulk_A": 2.33, "repeat_in_coincidence_cells": 1, "found_by": "A search of 4,698 trials on interatomic potentials, ranked by the learned PET-MAD, varied the grains' slide, the boundary's number of atoms and its repeat, at the crystal's composition. r²SCAN relaxed the lowest candidates, and this is the lowest of those that ended soundly, or the simplest that ties with it."}, "in_the_perfect_crystal": [{"form": "off its site, with one Ni site left empty 2.6 Å away", "r²SCAN": {"site_without_the_guest": {"neighbours": "8 Si at a mean 2.33 Å", "Voronoi_volume_A3": 11.0}, "guest_off_that_site_A": 2.62, "guest_to_neighbours_A": {"Si": [2.44, 2.44, 2.44, 2.44, 2.49, 2.49, 2.49, 2.49], "Ni": [2.79, 2.79, 2.79, 2.79, 2.8]}, "guest_Voronoi_volume_A3": 11.6, "largest_move_of_the_host_A": 0.15, "guest_Bader_charge_e": 1.1}}], "at_the_boundary": [{"form": "off its site, 0.9 Å from the plane, with one Ni site left empty 2.7 Å away", "such_places_per_nm2": 2.18, "r²SCAN": {"site_without_the_guest": {"neighbours": "5 Si at a mean 2.38 Å and 3 Ni at a mean 2.55 Å", "Voronoi_volume_A3": 13.3}, "guest_off_that_site_A": 2.67, "guest_to_neighbours_A": {"Si": [2.45, 2.5, 2.51, 2.52, 2.52, 2.54, 2.57, 2.79], "Ni": [2.74, 2.84, 2.84, 2.95, 2.97]}, "guest_Voronoi_volume_A3": 13.1, "largest_move_of_the_host_A": 0.32, "guest_Bader_charge_e": 1.25, "segregation_energy_eV": -2.11}}, {"form": "off its site, 0.2 Å from the plane, with one Ni site (the roomiest) left empty 2.4 Å away", "such_places_per_nm2": 2.18, "r²SCAN": {"site_without_the_guest": {"neighbours": "7 Si at a mean 2.38 Å and 1 Ni at a mean 2.72 Å", "Voronoi_volume_A3": 13.3}, "guest_off_that_site_A": 2.36, "guest_to_neighbours_A": {"Si": [2.48, 2.61, 2.64, 2.65, 2.68, 2.84, 2.85, 2.9, 2.93, 3.01], "Ni": [2.77, 3.02, 3.18, 3.23]}, "guest_Voronoi_volume_A3": 15.6, "largest_move_of_the_host_A": 1.15, "guest_Bader_charge_e": 1.32, "segregation_energy_eV": -1.47}}, {"form": "off its site, on the plane, with one Ni site left empty 2.6 Å away", "such_places_per_nm2": 2.18, "r²SCAN": {"site_without_the_guest": {"neighbours": "7 Si at a mean 2.35 Å and 1 Ni at a mean 2.51 Å", "Voronoi_volume_A3": 11.9}, "guest_off_that_site_A": 2.58, "guest_to_neighbours_A": {"Si": [2.5, 2.52, 2.55, 2.66, 2.67, 2.71, 2.72, 2.8], "Ni": [2.67, 2.86, 3.19, 3.33]}, "guest_Voronoi_volume_A3": 14.9, "largest_move_of_the_host_A": 0.41, "guest_Bader_charge_e": 1.31, "segregation_energy_eV": -1.16}}, {"form": "off its site, 1.6 Å from the plane, with one Ni site left empty 2.5 Å away", "such_places_per_nm2": 2.18, "r²SCAN": {"site_without_the_guest": {"neighbours": "7 Si at a mean 2.31 Å", "Voronoi_volume_A3": 11.7}, "guest_off_that_site_A": 2.54, "guest_to_neighbours_A": {"Si": [2.47, 2.5, 2.53, 2.56, 2.59, 2.71, 2.84], "Ni": [2.82, 2.86, 2.9, 2.95, 3.22]}, "guest_Voronoi_volume_A3": 15.2, "largest_move_of_the_host_A": 0.46, "guest_Bader_charge_e": 1.27, "segregation_energy_eV": -0.29}}, {"form": "off its site, 0.8 Å from the plane, with one Ni site left empty 2.8 Å away", "such_places_per_nm2": 2.18, "r²SCAN": {"site_without_the_guest": {"neighbours": "8 Si at a mean 2.34 Å", "Voronoi_volume_A3": 11.1}, "guest_off_that_site_A": 2.77, "guest_to_neighbours_A": {"Si": [2.42, 2.48, 2.53, 2.53, 2.53, 2.57, 2.64, 2.72], "Ni": [2.65, 2.75, 2.93, 2.94, 3.12]}, "guest_Voronoi_volume_A3": 12.9, "largest_move_of_the_host_A": 0.41, "guest_Bader_charge_e": 1.23, "segregation_energy_eV": -0.2}}, {"form": "in place of Ni, 2.2 Å from the plane", "such_places_per_nm2": 2.18, "r²SCAN": {"site_without_the_guest": {"neighbours": "8 Si at a mean 2.32 Å", "Voronoi_volume_A3": 10.8}, "guest_off_that_site_A": 0.83, "guest_to_neighbours_A": {"Si": [2.44, 2.49, 2.5, 2.56, 2.57, 2.62, 2.66, 2.73], "Ni": [3.0, 3.12, 3.18, 3.63]}, "guest_Voronoi_volume_A3": 14.5, "largest_move_of_the_host_A": 0.81, "guest_Bader_charge_e": 1.21, "segregation_energy_eV": -0.2}}, {"form": "off its site, 2.5 Å from the plane, with one Ni site (the tightest) left empty 2.5 Å away", "such_places_per_nm2": 2.18, "r²SCAN": {"site_without_the_guest": {"neighbours": "7 Si at a mean 2.30 Å and 1 Ni at a mean 2.43 Å", "Voronoi_volume_A3": 10.7}, "guest_off_that_site_A": 2.54, "guest_to_neighbours_A": {"Si": [2.4, 2.49, 2.49, 2.49, 2.51, 2.54, 2.55, 2.57, 2.58], "Ni": [2.73, 2.76, 2.77, 2.92]}, "guest_Voronoi_volume_A3": 11.9, "largest_move_of_the_host_A": 0.37, "guest_Bader_charge_e": 1.16, "segregation_energy_eV": 0.34}}], "lowest_form": {"segregation_energy_eV": {"r²SCAN": -2.11, "PBEsol": -1.82, "RPBE": -1.79}, "agreement": "The methods agree on the sign. In r²SCAN, PBEsol and RPBE the boundary binds the guest. They span 0.32 eV, or 15% of the largest."}, "cohesion": {"method": "The cell is parted at the weakest cut that was found for the clean boundary (others may be as weak) by 13 Å of vacuum, with a dipole correction, and relaxed. The change in the work of separation is the guest's energy on the faces less that in its lowest form at the boundary (Rice and Wang's measure), so a positive one strengthens it and a negative one embrittles it. This is ideal brittle parting, with no plasticity, and it matters only as far as the guest gathers there. r²SCAN relaxed 7 of the potential's forms on the faces.", "lab_check": "Too few measurements could be compared to pass or fail our changes to cohesion in conducting compounds. r²SCAN had the right sign for 0 of 2 guests that mechanical tests find to strengthen NiAl's boundaries, or for 2 of 2 with the guest left where the cut finds it. No other compound was checked.", "doubts": ["Some of these results are doubtful; see the notes after them."], "with_the_guest_in_its_lowest_form_on_or_just_under_either_face": {"form": "1.2 Å beneath the outermost plane of a face that ends in Ni, though open to the vacuum, with one Ni site left empty 2.6 Å away", "r²SCAN": {"site_without_the_guest": {"neighbours": "4 Si at a mean 2.22 Å"}, "guest_off_that_site_A": 2.61, "guest_to_neighbours_A": {"Si": [2.44, 2.44, 2.46, 2.46, 2.58, 2.58], "Ni": [2.78, 2.78, 2.79, 2.85]}, "largest_move_of_the_host_A": 0.33, "guest_Bader_charge_e": 1.27, "change_in_work_function_eV": -0.01, "segregation_energy_eV": -2.16}, "change_in_work_of_separation_eV_per_guest": {"r²SCAN": -0.06, "PBEsol": -0.14, "RPBE": 0.05}}, "with_the_guest_left_where_that_cut_finds_it": {"form": "1.2 Å beneath the outermost plane of a face that ends in Ni, though open to the vacuum, with one Ni site left empty on the other face", "r²SCAN": {"site_without_the_guest": {"neighbours": "6 Si at a mean 2.30 Å"}, "guest_to_neighbours_A": {"Si": [2.43, 2.44, 2.52, 2.52, 2.6, 2.6], "Ni": [2.54, 2.79, 2.79, 2.8, 2.89]}, "largest_move_of_the_host_A": 1.43, "guest_Bader_charge_e": 1.29, "change_in_work_function_eV": -0.08}}, "notes_on_the_results": {"doubts": ["A form that counts on the faces moves three or more of the host's atoms by over 0.6 Å in this narrow cell, so its energy may depend on the coverage. ", "So its faces are metastable, and the value of a guest that disturbs them is unsure by up to about 0.9 eV."]}}, "structure": {"about": "The lowest form at the boundary, relaxed in r²SCAN, in Å, from the guest outwards. The boundary is normal to z.", "cell": [[5.386, 8.516, 0.0], [-5.386, 8.516, 0.0], [0.0, 0.0, 24.56]], "atoms": "Ti 0.00 0.00 0.00; Si -1.52 0.28 -1.90; Si 1.45 0.98 1.79; Si -0.04 2.24 -1.13; Si 1.60 0.50 -1.89; Si -1.51 0.97 1.77; Si -1.42 -1.85 1.02; Si 1.39 -1.79 1.23; Ni 2.73 -0.21 0.10; Si 1.57 -2.00 -1.15; Ni -2.82 -0.27 0.01; Ni -0.04 -0.82 2.72; Ni -0.01 2.77 1.00; Ni 0.14 -1.18 -2.72; Si -1.41 -4.10 0.21; Si 1.48 3.02 -2.79; Si -1.42 3.04 -2.82; Si -3.96 0.38 -1.90; Si 1.44 -4.18 0.24; Si 4.04 0.17 -1.82; Si 4.02 0.92 1.76; Si -4.06 0.91 1.72; Si 4.04 -1.75 1.12; Si -4.03 -1.73 1.23; Si 1.51 4.32 0.24; Si 1.31 0.05 4.40; Si -1.35 3.42 2.77; Si 1.28 3.43 2.80; Si -1.38 0.04 4.40; Si -1.23 -0.42 -4.43; Si -1.37 -2.48 3.66; Si 1.28 -2.50 3.70; Si -1.47 4.42 0.16; Si -1.28 -2.91 -3.41; Ni -2.64 1.26 -3.66; Si 1.42 -0.40 -4.45; Ni 2.80 1.27 -3.64; Ni 2.66 1.73 3.60; Ni 2.67 -3.39 2.11; Ni -2.73 1.73 3.59; Si 1.37 -2.97 -3.57; Ni -2.76 -3.38 2.13; Ni -2.70 -3.84 -1.80; Ni 2.57 -3.95 -1.82; Si -1.26 2.13 -5.30; Ni -0.01 -5.77 1.06; Si 1.41 2.13 -5.28; Ni 0.06 3.84 -4.44; Si -1.36 -5.07 2.78; Si 1.29 -5.08 2.81; Si 4.00 0.05 4.41; Si -4.07 0.05 4.42; Si -3.95 -0.42 -4.53; Si 1.31 2.61 5.30; Si -1.42 2.61 5.31; Si 4.13 -0.40 -4.50; Ni -0.05 0.91 6.08; Ni -0.06 -4.20 4.52; Ni 0.08 0.45 -6.17; Ni 2.66 -1.62 5.35; Ni -2.72 -1.63 5.35; Ni -0.06 4.30 4.52; Ni -2.57 -2.11 -5.28; Si -1.34 -5.46 -2.74; Ni 2.76 -2.12 -5.25; Si 1.37 -5.58 -2.76; Ni 0.04 -4.68 -4.44; Si -0.08 -6.52 -0.99; Si 1.17 6.40 -1.10; Ni -1.30 6.41 -1.12; Si -1.31 5.55 -3.43; Si 1.46 5.54 -3.59; Si -3.99 2.14 -5.31; Si 1.29 -3.33 6.20; Si 1.30 -0.75 7.00; Si -1.39 -3.33 6.20; Si -1.37 -0.75 7.01; Si 1.29 6.01 3.73; Si -1.36 6.03 3.68; Si -1.27 -1.24 -7.00; Si 1.45 -1.24 -6.98; Si -1.27 -3.81 -6.10; Si 1.42 -3.81 -6.10; Si -1.27 4.72 -6.09; Si 1.44 4.72 -6.09; Ni 0.13 7.28 -2.91; Ni -2.62 3.00 -6.94; Si 1.31 -5.89 5.30; Ni 2.76 3.00 -6.94; Si -1.42 -5.89 5.31; Si -1.26 1.31 -7.86; Si -1.41 1.78 7.77; Si 1.43 1.31 -7.86; Si 1.27 1.78 7.80; Si 4.01 -0.75 7.00; Si -3.92 -1.24 -6.99; Si -4.09 -0.74 7.00; Si 1.30 5.19 6.19; Ni -0.02 7.71 2.76; Si 4.10 -1.25 -6.98; Si -1.39 5.18 6.20; Ni -0.01 -2.45 7.86; Ni 2.61 3.50 7.01; Ni 0.10 -2.94 -7.77; Ni -2.78 3.50 7.01; Si -1.26 -6.39 -5.30; Si 3.97 1.78 7.77; Si -3.95 1.31 -7.89; Si 4.11 1.32 -7.89; Si -4.11 1.78 7.80; Ni 2.63 0.13 8.64; Ni -2.75 0.13 8.64; Ni -2.60 -0.35 -8.70; Ni 2.77 -0.36 -8.69; Si -1.23 3.87 -8.57; Si 1.40 3.86 -8.61; Ni 0.09 5.58 -7.76; Si -1.40 -4.14 8.68; Ni -0.05 -7.60 6.08; Ni -0.13 2.59 9.40; Si -1.37 -1.55 9.54; Si 1.41 -1.65 9.53; Ni 0.09 2.15 -9.54; Si -1.24 -2.06 -9.49; Si -1.40 4.37 8.68; Si 1.42 -2.07 -9.51; Si -1.24 -4.65 -8.58; Si 1.41 -4.66 -8.62; Si 1.33 -4.18 8.89; Ni -0.02 6.07 7.85; Si 1.33 4.33 8.89; Ni 0.08 -8.06 -6.21; Si -3.98 -1.65 9.53; Si 4.01 -1.54 9.54; Si -3.97 -2.06 -9.51; Si -1.46 0.95 10.40; Si 1.42 1.21 10.48; Si -1.28 0.42 -10.57; Si 1.48 0.43 -10.56; Ni -0.13 -5.92 9.40; Si 3.93 0.95 10.40; Ni -2.60 -3.77 -10.17; Ni 2.79 -3.77 -10.18; Ni -2.54 -3.22 10.49; Si -3.96 1.21 10.48; Si -3.91 0.43 -10.56; Si 0.15 -0.63 11.27; Ni 2.84 -3.21 10.49; Ni 0.09 -1.41 -11.25; Si 4.10 0.42 -10.57; Ni 0.09 -6.36 -9.55; Si -1.24 6.46 -9.48; Si -1.29 3.09 -11.05; Si 1.44 3.07 -11.17; Si -1.23 3.45 11.16; Ni 1.26 3.48 11.19; Si -1.23 -5.06 11.16; Ni 1.26 -5.04 11.19; Si -1.29 -5.42 -11.06; Si -1.41 -2.95 -12.04; Si 1.45 -5.44 -11.17; Si 1.51 -3.09 -12.10; Ni -2.54 1.60 -12.22; Ni 2.85 1.60 -12.22; Ni 0.09 7.11 -11.25; Si -1.41 5.57 -12.04; Si 1.51 5.43 -12.10; Si 0.15 7.89 11.27"}, "run_times": ["relaxations with the learned potential PET-MAD, which propose the guest's sites, 3 runs (96 to 168 atoms): 85 to 487 s each on 16 vCPUs (AMD EPYC, Intel Xeon).", "r²SCAN relaxation, 15 runs (96 to 168 atoms): 52 to 1,877 s each on 8 vCPUs (AMD EPYC, AMD EPYC 9755, Intel Xeon).", "r²SCAN single point, with a search for lower electronic states, in the DFT code, 2 runs (96 atoms): 416 to 1,245 s each on 8 vCPUs (AMD EPYC, Intel Xeon).", "PBEsol stresses of the perfect crystal, for its lattice, in the DFT code (3 atoms): 6 s on 16 vCPUs (AMD EPYC).", "PBEsol single point, with a search for lower electronic states, in the DFT code, 2 runs (96 atoms): 155 to 172 s each on 8 vCPUs (AMD EPYC).", "RPBE stresses of the perfect crystal, for its lattice, in the DFT code (3 atoms): 6 s on 16 vCPUs (AMD EPYC).", "RPBE single point, with a search for lower electronic states, in the DFT code, 2 runs (96 atoms): 210 to 682 s each on 8 vCPUs (AMD EPYC, Intel Xeon).", "r²SCAN single point, with a search for lower electronic states, in the DFT code, 6 runs (168 atoms): 36 to 59 s each on one H100.", "r²SCAN single point, with a search for lower electronic states, in the DFT code, 4 runs (168 atoms): 644 to 944 s each on 16 vCPUs (AMD EPYC, Intel Xeon).", "PBEsol single point, with a search for lower electronic states, in the DFT code (168 atoms): 288 s on 16 vCPUs (AMD EPYC).", "PBEsol single point, with a search for lower electronic states, in the DFT code, 2 runs (168 atoms): 21 to 25 s each on one H200.", "RPBE single point, with a search for lower electronic states, in the DFT code (168 atoms): 319 s on 16 vCPUs (Intel Xeon).", "RPBE single point, with a search for lower electronic states, in the DFT code, 2 runs (168 atoms): 23 s each on one H200.", "r²SCAN relaxation (168 atoms): 20 s on one H200.", "r²SCAN relaxation, 4 runs (168 atoms): 288 to 381 s each on 16 vCPUs (AMD EPYC, Intel Xeon).", "r²SCAN relaxation, 7 runs (168 atoms): 13 to 26 s each on one H100.", "r²SCAN single point, with a search for lower electronic states, in the DFT code (168 atoms): 51 s on one H200.", "PBEsol single point, with a search for lower electronic states, in the DFT code, 2 runs (168 atoms): 26 to 28 s each on one H100.", "RPBE single point, with a search for lower electronic states, in the DFT code, 2 runs (168 atoms): 26 to 27 s each on one H100."]}